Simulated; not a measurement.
{"formula": "La2NiGa6", "space_group": "Fm-3m", "property": "optical response and colour of a metal", "method": {"name": "r²SCAN", "program": "dft", "known_error": "In our tests on 21 metals, its reflectance near 633 nm missed the measured one by 4 percentage points in the median, but by 19 to 28 in copper, TiN and AuAl₂, and in an earlier test by 38 in VN."}, "notes": ["The spectrum is that of independent particles, without local fields or spin–orbit coupling. The free electrons' damping isn't calculated, but taken as 0.1 eV. The transitions between bands are smeared by 0.1 eV, and their lifetimes, which would smooth peaks and dips, are left out.", "A reflectance is a flat surface's at normal incidence, and the colour is that of its mirror reflection in daylight. They and ε are means over polarisations. The film is free-standing and has that mean ε, and the sunlight is AM1.5G. The sphere is far smaller than the wavelength, and a value for a range is a mean over photon energy. The dip is the lowest clear local minimum from 390 to 750 nm, and its place is only rough.", "r²SCAN misplaces the f levels of La, so the transitions from or to them are unreliable.", "The lowest plasmon is taken as the first energy at which ε₁ rises through zero with an ε₂ under 2, or under 5 if that zero is sharp. The strongest peak of energy loss can lie far higher. Over 8 eV ε₁ often grazes zero, so the plasmon can be many eV wide, and another zero could have counted. Its energy hasn't been tested against measurement."], "structure": {"cell": {"a": 8.909}, "sites": [["La", "8c", 0.25, 0.25, 0.25], ["Ni", "4a", 0, 0, 0], ["Ga", "24e", 0.2812, 0, 0]], "relaxed_in": "r²SCAN", "starting_structure": "a guess, made by putting other elements into a known structure and scaling its cell"}, "values": {"unscreened_plasma_energy_of_free_electrons_eV": 3.97, "lowest_plasmon_eV": 13.77, "interband_onset_eV": null, "reflectance_percent": {"450 nm": 62, "550 nm": 60, "633 nm": 58, "650 nm": 58}, "permittivity_at_633_nm": {"ε1": 0.39, "ε2": 26}, "dip_in_reflectance": {"wavelength_nm": 600, "reflectance_percent": 57}, "interband_ε2": {"0.5 eV": 52, "0.75 eV": 38, "1 eV": 36, "1.25 eV": 37, "1.5 eV": 29, "2 eV": 26, "3 eV": 14, "5 eV": 9.5}, "colour_CIELAB": {"L*": 81, "a*": -2, "b*": -2, "C*": 3}, "sunlight_absorbed_by_an_opaque_piece_percent": 39, "daylight_through_a_10_nm_film_percent": 16, "absorption_of_a_small_sphere_in_water_um2_per_um3": {"400 to 700 nm": 12, "700 to 1350 nm": 4.2}, "mean_interband_ε2_from_800_to_2500_nm": 38}, "ground_state": {"method": "r²SCAN", "program": "dft", "energy_above_hull_meV_per_atom": 75, "magnetic_order": "none"}, "notes_on_the_results": {"notes": ["The mean ε₁ first rises through zero at 0.85 eV, but with an ε₂ of 39 that is too damped to count as a plasmon. The lowest zero that is sharp, or has little loss, is the plasmon at 13.77 eV.", "Up to 8 eV, the mean ε₂ of the transitions between bands has a local peak of 9.8 at 4.9 eV. It is already over 1 at 0.3 eV, the lowest energy that is looked at, so no onset is given. A clear window, in which it stays under 1 just above the plasmon, is looked for only where the plasmon lies under 5 eV.", "Between 0.5 and 5 eV, a small sphere of it in water absorbs with its most prominent peak at 4.36 eV, where its cross-section for each volume is 59 μm² per μm³ and ε is −2.0 + 7.6i. The sphere's plasmon needs ε₁ near −3.5 and a small ε₂."]}, "run_times": {"this_property": ["r²SCAN single point with independent-particle optics (9 atoms, 7×7×7 k-mesh, 141 bands, k·p interpolation between the k-points): 47 s on 4 vCPUs (AMD EPYC)."]}}